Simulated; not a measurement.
{"formula": "K3PaSn2S6", "space_group": "C2/m", "property": "point defect", "of": {"defect": "N on S's site", "site": ["S", "4i", 0.2609, 0, 0.7071]}, "method": {"name": "r²SCAN+rVV10 supercell at one k-point, searched from several starting structures in PBEsol, corrected for its size, and set against HSE06's band edges", "program": "VASP 6.6.1, with our DFT code for the band edges and the permittivity, and pydefect 0.10.1 for the correction", "known_error": "Twenty-four acceptors' levels were 0.26 eV from measured ones on average, and mostly too deep; formation energies were 0.5 eV off for Schottky and Frenkel pairs, nearly all in halides, and a like calculation of neutral oxygen vacancies was 0.8 eV off."}, "notes": ["Charges from +1 to −1 were calculated, in a supercell of 48 atoms whose images lie 11.2 Å apart. There, at one mean-value k-point, away from Γ, VASP relaxed eleven defect structures with PBEsol, and then, with r²SCAN+rVV10, the best at each charge that the defect held. A relaxation stops, often at its first step in the second functional, once it is predicted to gain under 4 meV more in the first or 8 meV in the second, and that gain is counted. One that runs out of steps may have up to 50 meV left. The size correction (after Kumagai and Oba) uses a static permittivity of 7 to 42 by axis. Of two sites it is on the one that is lowest at a charge of −1, by 0.03 eV in PBEsol. Its other charges were started only there, and on another site its levels may differ.", "N₂ is taken as no richer than at 1000 K and 1 bar, and all else is at 0 K.", "Only the nearest neighbours are listed, so longer bonds may be left out.", "The remaining notes are on the crystal's structure and ground state.", "Few compounds of Pa have been made, so a missing competing phase is likelier than usual.", "The gap in r²SCAN+rVV10 is typically 20 to 30% too narrow, by our tests.", "With spin–orbit coupling a gap in r²SCAN+rVV10 is usually too narrow, so it needn't be nearer the real one than the gap without."], "caution": "Some of these results are doubtful; see the notes after them.", "structure": {"cell": {"a": 7.24, "b": 12.52, "c": 7.479, "beta": 108.74}, "sites": [["K", "2a", 0, 0, 0], ["K", "4g", 0, 0.3246, 0], ["Pa", "2d", 0, 0.5, 0.5], ["Sn", "4h", 0, 0.1653, 0.5], ["S", "4i", 0.2609, 0, 0.7071], ["S", "8j", 0.2228, 0.3454, 0.7049]], "relaxed_in": "r²SCAN+rVV10", "starting_structure": "a calculated one from the Alexandria database"}, "values": {"host_band_gap_eV": 2.06, "stable_charges": [0, -1], "transition_levels": [{"charges": "0/-1", "above_valence_band_eV": 0.02, "below_conduction_band_eV": 2.04, "kind": "shallow acceptor"}], "formation_energy_with_fermi_level_at_valence_band_top_eV": {"+1": 3.06, "0": 2.5, "-1": 2.52}, "formation_energy_with_fermi_level_in_mid_gap_eV": 1.49, "growth_for_these_energies": {"favours_the_defect": "most", "chemical_potentials_from_elements_at_0_K_eV": {"N": -1.03, "S": -1.06}, "in_equilibrium_with": ["N₂ gas at 1000 K and 1 bar", "elemental Sn", "solid K₃PaS₄ (structure by analogy)"]}}, "ground_state": {"method": "r²SCAN+rVV10", "program": "our DFT code", "energy_above_hull_meV_per_atom": 0, "magnetic_order": "none"}, "notes_on_the_results": {"notes": ["Aligned by the mean electrostatic potential, HSE06's valence-band top lies 0.19 eV below r²SCAN+rVV10's, and its conduction-band bottom 0.59 eV above r²SCAN+rVV10's, whose gap is 1.28 eV with the supercell's settings. These values leave out spin–orbit coupling, which narrows the ground state's gap by 0.16 eV. Unless it is said below, a deep level stays put while those edges move, so its depth changes by that edge's shift.", "The level (0/−1) is shallow: no deeper state of its hole was found by a search that began in PBEsol, and a hydrogen-like model with a calculated band mass of 0.9 free-electron masses binds it by roughly 0.023 eV. No positive state was found to be stable in the gap (though the crossing (+1/−1) lies only 0.27 eV inside the valence band).", "At a charge of −1, it has 1 Pa at 2.05 Å, 2 Sn at 2.37 Å and 1 K at 3.39 Å, where S had 1 Pa at 2.67 Å, 2 Sn at 2.89 Å and 2 K at 3.19 Å (of which 1 K is now 3.40 Å away), and lies 0.6 Å off the site.", "At a charge of +1 it or the atoms near it can rearrange, but the best such structure that was found misses being stable by 0.57 eV where it comes nearest: it has 1 S at 1.74 Å, 1 Pa at 2.07 Å and 1 Sn at 2.46 Å, where S had 1 Pa at 2.67 Å, 2 Sn at 2.89 Å and 2 K at 3.19 Å (of which 2 K are now 3.63 to 5.03 Å away and 1 Sn is now 3.76 Å away), and lies 1.9 Å off the site.", "Much of the conduction-band bottom lies on Pa, whose 5f levels r²SCAN+rVV10 misplaces, so the defect's levels are less sure than usual."]}, "run_times": {"this_property": ["Our DFT code, r²SCAN single point, 2 runs (12 atoms): 7 s (30 k-points) and 18 s (5×5×5 k-mesh) on 4 vCPUs (AMD EPYC).", "Our DFT code, r²SCAN single point with band energies, 2 runs (12 atoms, 30 k-points): 7 s (bands at 56 k-points) and 9 s (bands at 77 k-points) on 16 vCPUs (AMD EPYC).", "Our DFT code, r²SCAN single point with band energies (12 atoms, 63 k-points, bands at 4 k-points): 15 s on 4 vCPUs (AMD EPYC).", "Our DFT code, HSE06 single point with band energies (12 atoms, 60 k-points, bands at 4 k-points): 3.3 min on 16 vCPUs (Intel Xeon).", "Our DFT code, r²SCAN DFPT Γ-point phonons, permittivity and Born charges with their ground state (12 atoms, 84 k-points, 128-point k-mesh for the field's response in a reduced basis, 1,152-point k-mesh for the sum of the electric susceptibility): 14 min on 16 vCPUs (AMD EPYC).", "pydefect, finite-size charge corrections, 10 runs: 2 to 3 s each on 4 vCPUs (AMD EPYC), summing to 25 s.", "Its runs, timed or not, include those on the perfect crystal, and any on an element, but not those behind its hull of competing phases."]}}